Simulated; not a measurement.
{"formula": "Mn4CoNi3Ge4", "space_group": "Pm", "property": "magnetic moments under pressure", "method": {"name": "r²SCAN, from cells of slightly less and more volume with the shape and atoms relaxed, at 0 K", "program": "dft", "known_error": "In our tests of r²SCAN on three strongly magnetic metals, the net moment's fall with pressure was within 12% of the measured one in two of them, but three times too small in YFe₂, and in 29 crystals whose d ln m/d ln V was 1 or more, another meta-GGA found no magnetic order in half, and typically differed by a factor of two in the rest."}, "notes": ["r²SCAN can give V, Cr or Mn moments that are too large, or that the real metal lacks, and may then make it far too soft. In one test, on ten metals in which a third or more of the atoms were of those elements and had at least 1 μB, three bulk moduli were 24 to 43% below the measured ones, and the rest within 18%.", "The remaining notes are on the crystal's structure and ground state.", "r²SCAN puts the magnetic metals Cr, Fe and Co too low in energy beside many of their compounds, so one that has been made can seem unstable, most of all where that element is among its competing phases.", "r²SCAN can give a metal moments that are too large, or that the real one lacks, and can choose the wrong order.", "r²SCAN's large moments on Mn made several metals' volumes over 5% too large in our tests."], "caution": "The crystal's structure or ground state is in some doubt; see the notes after the results.", "structure": {"cell": {"a": 6.019, "b": 3.739, "c": 7.087, "beta": 89.95}, "sites": [["Mn", "1a", 0, 0, 0], ["Mn", "1a", 0.5037, 0, 0.1415], ["Mn", "1b", 0.0579, 0.5, 0.6434], ["Mn", "1b", 0.5651, 0.5, 0.5022], ["Co", "1a", 0.8738, 0, 0.3818], ["Ni", "1a", 0.3794, 0, 0.7642], ["Ni", "1b", 0.1805, 0.5, 0.2646], ["Ni", "1b", 0.6703, 0.5, 0.8831], ["Ge", "1a", 0.2652, 0, 0.4483], ["Ge", "1a", 0.7646, 0, 0.6994], ["Ge", "1b", 0.2878, 0.5, 0.9483], ["Ge", "1b", 0.7969, 0.5, 0.1964]], "relaxed_in": "r²SCAN", "starting_structure": "a calculated one from the Materials Project"}, "values": {"log_moment_slope_with_log_volume": 0.99, "hydrostatic_bulk_modulus_GPa": 115}, "ground_state": {"method": "r²SCAN", "program": "dft", "energy_above_hull_meV_per_atom": 25, "magnetic_order": "antiferromagnetic", "kind_of_order_is_decided_in_this_method": false}, "notes_on_the_results": {"notes": ["With 2% less and more volume (steps of 0.02 in ln V), and the shape and atoms relaxed, in the same magnetic order, the pressure changes by +2.41 and −2.19 GPa, which is a bulk modulus of 115 GPa. Each 1% of volume changes a by 0.38%, b by 0.45% and c by 0.17%, and the angles too.", "The integral of the spin density's size, which is 1.46 μB per atom, changes by −2.02% when squeezed and by +1.92% when stretched, so d ln m/d ln V is 0.99.", "The remaining notes are on the crystal's structure and ground state.", "The magnetic order is undecided, since the lowest states are too close to rank with confidence."]}, "run_times": {"this_property": ["r²SCAN relaxation in a fixed cell, 7 runs (24 atoms, 270 k-points, spin-polarised): from 2.5 min (3 steps) to 3.9 min (4 steps) on 16 vCPUs (Intel Xeon), summing to 22 min."]}}